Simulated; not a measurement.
{"formula": "Cs4PtTe", "space_group": "P4/mmm", "property": "spin–orbit splittings at the band edges", "method": {"name": "r²SCAN with spin–orbit coupling", "program": "dft", "known_error": "In our tests on 11 semiconductors with no atom heavier than tellurium, r²SCAN's split-off energies were typically 5% under the measured ones (in Carrier and Wei, arXiv:cond-mat/0403409), while its gaps are usually too narrow, and its spin splittings have had only one test against measurement (Sakano et al., arXiv:1205.3005)."}, "notes": ["The bands, and so the gap, were made self-consistent with spin–orbit coupling, with no atom moved.", "The crystal has an inversion, which with time reversal keeps every level twofold, so no band's spins are split.", "The remaining notes are on the crystal's structure and ground state.", "In an intermetallic compound, boride, carbide or silicide of a transition metal, the gap in r²SCAN can be too wide as well as too narrow.", "With spin–orbit coupling a gap in r²SCAN is usually too narrow, so it needn't be nearer the real one than the gap without."], "structure": {"cell": {"a": 6.01, "c": 8.647}, "sites": [["Cs", "4i", 0, 0.5, 0.2307], ["Pt", "1a", 0, 0, 0], ["Te", "1d", 0.5, 0.5, 0.5]], "relaxed_in": "r²SCAN", "starting_structure": "a calculated one from the Open Quantum Materials Database"}, "values": {"r²SCAN_gap_without_the_coupling_eV": 1.57, "r²SCAN_gap_with_the_coupling_eV": 1.18, "valence_top_at": "Z", "conduction_bottom_at": "Z", "valence_spin_splitting_meV": 0, "valence_spin_splitting_coefficient_α_eV_Å": 0, "conduction_spin_splitting_meV": 0, "conduction_spin_splitting_coefficient_α_eV_Å": 0}, "ground_state": {"method": "r²SCAN", "program": "dft", "energy_above_hull_meV_per_atom": 37, "magnetic_order": "none"}, "notes_on_the_results": {"notes": ["Without the coupling, neither edge is a threefold level that lies clear of the other bands, so no split-off energy is given."]}, "run_times": {"this_property": ["r²SCAN+SOC single point with band energies (6 atoms, 36 k-points, with a search for the band edges over many further k-points): 9 s on 16 vCPUs (Intel Xeon)."]}}